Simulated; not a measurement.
{"fragment": "COOH", "formula": "CHO2", "covered_by": "F*, 14 in the cell, or 12.8 a nm²", "face": "Ir(211)", "about": "Part of a network of reactions for the thermal atomic layer deposition of Ir on itself. The slab was cut from the crystal at rev-vdW-DF2's lattice (a = 3.859 Å), and is 8.5 Å thick, with its lowest 50% of atoms held. It has (111) terraces three atoms wide, between (100) steps. In rev-vdW-DF2's tests of this slab with Cl, CO and an adatom, a finer k-mesh than the energies' moved an energy of adsorption by up to 0.008 eV (0.4%), a wider cell (where the site was the same) by 0.009 eV (0.5%), and more held layers by 0.02 eV (1.2%), where the percentages are of those energies' mean size.", "method": "Plane-wave PAW DFT in our DFT code. rev-vdW-DF2 made the structures and vibrations, from starts that learned potentials proposed, and r²SCAN+rVV10, optB88-vdW and RPBE are single points on those structures. optB88-vdW is close kin to rev-vdW-DF2, so their agreement shows little. RPBE has no dispersion, so it binds large fragments too weakly, to the slab and to each other. A star marks what is adsorbed. Energies are electronic, with no zero-point energy unless they say so. PET-MAD ran with D3 dispersion. The slab is Ir72, with its lowest 36 atoms held, in a cell of 1.09 nm² by 25 Å, with a dipole correction. Its k-mesh is 2×2 shifted for structures and 3×3 shifted for energies, which are extrapolated from a Gaussian smearing of 0.2 eV. Each energy had a search for lower electronic states. rev-vdW-DF2's also tested for a magnet, and the other methods have spin only where it found one. In a bond or a structure the slab's atoms are marked (s) and the layer's (l), and z is from the slab's highest atom under the layer alone. Atoms count as bonded within 1.22 times the sum of their covalent radii plus 0.1 Å, and hollows of different stacking aren't told apart. Wavenumbers are with the slab held still, so by the reduced mass the stretch of a bond to one of its atoms is too low, by up to about half where that atom is much the lighter. The layer is held still too, so the stretch of a heavy atom's bond to one of its light atoms can be several times too low. The layer's copies are spectators, and whatever the equation names is added to them. Every structure has that same count, which stay whole on the slab but are arranged anew, and its energy is taken against the layer alone, as its own search arranged it, which needn't be the lowest way. What is added can squeeze the spectators into the rest of a small cell, which can cost more than on a wide face at this coverage. Only a metal atom that is added, bare or in a complex, may bond to spectators, and not if one of its ligands is their like. Any other bond to one counts as another species, and so as another step. Whether such a layer would form, or last at a process's temperature, isn't tested here.", "the_layer_alone_in_rev-vdW-DF2": {"copies_by_their_bonds": {"F to 2 Ir": 8, "F to 1 Ir": 6}}, "known_errors": ["Against 9 binding energies of H, O and small molecules on Ru, Rh and Ir, derived from measurements, the mean absolute error was 0.33 eV (29% of the mean size) in rev-vdW-DF2, 0.49 (43%) in r²SCAN+rVV10, 0.33 (29%) in optB88-vdW and 0.29 (25%) in RPBE. In rev-vdW-DF2, all of them were too strong. RPBE's error is mostly that of NH₃ and two alkanes, which it binds too weakly or not at all. In rev-vdW-DF2, 7 differences between them of over 0.2 eV (0.61 on average) were 25% off, and 100% had the right sign. So rev-vdW-DF2 missed our pass mark (0.2 eV and 25%, with differences under 50% off and 85% right in sign). Trends between faces are barely tested. No measured case had a halogen, a precursor or a large ligand, or was on Mo or a compound.", "That check is of clean faces. Among spectators only two values were checked, water's binding among O on Ru and CO's barrier to burning among O on Rh (with 0.44 of a layer, against the measured 0.5), and the mean absolute error was 0.18 eV (20% of the mean size) in rev-vdW-DF2, 0.33 (37%) in r²SCAN+rVV10, 0.18 (21%) in optB88-vdW and 0.27 (30%) in RPBE. These are too few for a pass.", "A lower arrangement may exist. A fragment that is no step's reactant has seldom had such a start.", "Of 161 random states and tops on covered faces, a search twice as long from another seed found one lower by over 0.1 eV for 29 (18%), by 1.12 eV at most, and only a higher one for 25. It found one for 1 of the 2 that had none.", "In 14 random cases with no spin in the narrower cells, VASP's r²SCAN+rVV10 gave the saddles' heights over their two ends within 0.008 eV of this program's on average (1.0% of their mean size), and 0.04 eV at worst."], "search": "The learned potential PET-MAD relaxed 68 starts, and then 32 changes to the lowest. Some were set aside, as it bonded to a spectator (19 starts); a spectator rose out of contact with the slab (8 starts). Another learned potential relaxed the lowest again. DFT relaxed 4 of the proposed structures.", "reaction": "2 H2O(g) + CH4(g) → COOH* + 3.5 H2(g)", "its_energy_eV": {"covered": {"rev-vdW-DF2": 1.06, "r²SCAN+rVV10": 1.35, "optB88-vdW": 1.03, "RPBE": 2.11, "range": "1.08 eV, 78% of their mean size (0.32 eV without RPBE)", "signs": "agree"}, "clean": {"rev-vdW-DF2": 0.61, "r²SCAN+rVV10": 0.66, "optB88-vdW": 0.56, "RPBE": 1.33}}, "rise_from_the_clean_face_eV": {"rev-vdW-DF2": 0.45, "r²SCAN+rVV10": 0.7, "optB88-vdW": 0.48, "RPBE": 0.78, "range": "0.33 eV, 55% of their mean size (0.25 eV without RPBE)", "signs": "agree"}, "in_rev-vdW-DF2": {"bonded": "O to 1 Ir; C to 1 Ir", "bonded_on_the_clean_face": "O to 1 Ir; C to 1 Ir", "bonds_to_the_slab_Å": {"O1–Ir(s)": [2.1], "C2–Ir(s)": [2.01]}, "own_bonds_Å": {"O1–C2": 1.27, "C2–O3": 1.29, "O3–H4": 1.01}, "bader_charge_e": 0.04, "bader_charges_e": {"O1": -0.96, "C2": 1.43, "O3": -1.07, "H4": 0.65}, "work_function_eV": {"the_layer_alone": 7.7, "with_it": 7.77}, "wavenumbers_cm-1": "99 188 215 313 393 564 725 788 1199 1355 1493 3023", "to_the_nearest_spectators_Å": ["H4–F(l) 1.67", "C2–F(l) 2.58", "H4–F(l) 2.74"], "structure_Å": "O1 0.00 0.00 1.92; C2 -1.04 0.73 1.82; O3 -1.75 1.02 2.85; H4 -2.51 1.63 2.59; Ir(s) 0.76 -0.18 -0.03; Ir(s) -1.32 1.47 -0.03; F(l) -3.47 2.79 1.88; F(l) -2.09 -1.47 0.98; F(l) -4.17 0.16 0.99"}, "run_times": ["a search for a fragment's layers with the learned potential PET-MAD (98 atoms): 3,313 s on 16 vCPUs (AMD EPYC).", "anneals by molecular dynamics, and relaxations with a learned potential, and not DFT (86 atoms): 99 s on one shared H100.", "relaxations with a learned potential, and not DFT, 2 runs (86 to 90 atoms): 1 to 2 s each on one shared H100.", "rev-vdW-DF2 relaxation of a slab in our DFT code, 8 runs (86 to 90 atoms): 66 to 267 s each on 16 vCPUs (AMD EPYC, Intel Xeon).", "rev-vdW-DF2 single point on a slab in our DFT code, with a search for lower electronic states, 3 runs (86 to 90 atoms): 36 to 617 s each on 16 vCPUs (AMD EPYC).", "a search for a fragment's poses with the learned potential PET-MAD (76 atoms): 572 s on 16 vCPUs (AMD EPYC).", "a search for a fragment's poses among spectators with the learned potential PET-MAD (90 atoms): 362 s on 16 vCPUs (Intel Xeon).", "r²SCAN+rVV10 single point on a slab in our DFT code, with a search for lower electronic states, 2 runs (86 to 90 atoms): 187 to 678 s each on 16 vCPUs (AMD EPYC, Intel Xeon).", "optB88-vdW single point on a slab in our DFT code, with a search for lower electronic states, 2 runs (86 to 90 atoms): 60 to 120 s each on 16 vCPUs (AMD EPYC, Intel Xeon).", "RPBE single point on a slab in our DFT code, with a search for lower electronic states, 2 runs (86 to 90 atoms): 53 to 113 s each on 16 vCPUs (AMD EPYC, Intel Xeon).", "rev-vdW-DF2 force constants of an adsorbate by finite differences in our DFT code (90 atoms): 492 s on 16 vCPUs (AMD EPYC)."]}